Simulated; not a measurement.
{"formula": "Tl3BiPa2O9", "space_group": "P-3m1", "property": "refractive index and optical absorption", "method": {"name": "r²SCAN by independent particles, moved to HSE06's gap, without excitons, local fields, phonons or spin–orbit coupling", "program": "dft", "known_error": "In our tests on 54 crystals with direct gaps over 1.2 eV, it missed the refractive index measured below the gap by 3% on average, while Abbe numbers were about a quarter too high, and absorption near the edge was often only half the measured."}, "notes": ["The onsets share the error of HSE06's gap. In our three tests on gaps that end in an empty f level, HSE06 without spin–orbit coupling lay 0 to 1.1 eV above the measured optical gap.", "The remaining notes are on the crystal's structure and ground state.", "Few compounds of Pa have been made, so a missing competing phase is likelier than usual.", "Where empty 5f levels set the gap, that in r²SCAN can be far narrower than a hybrid functional's, and we haven't tested it against measurement."], "structure": {"cell": {"a": 6.11, "c": 7.49}, "sites": [["Tl", "1a", 0, 0, 0], ["Tl", "2d", "1/3", "2/3", 0.3361], ["Bi", "1b", 0, 0, 0.5], ["Pa", "2d", "1/3", "2/3", 0.8282], ["O", "3e", 0.5, 0, 0], ["O", "6i", 0.164, 0.836, 0.6637]], "relaxed_in": "r²SCAN", "starting_structure": "a calculated one from the Alexandria database"}, "values": {"refractive_index_at_long_wavelengths": 2.41, "electronic_permittivity": 5.8, "refractive_index_at_589_nm": 2.71, "refractive_index_at_589_nm_by_polarisation": {"across c": 2.72, "along c": 2.68}, "birefringence_at_long_wavelengths": 0.009, "birefringence_at_589_nm": 0.04, "abbe_number": null, "onset_of_direct_absorption_at_1_per_μm_eV": 2.12, "onset_above_band_gap_eV": 0.01, "onset_of_direct_absorption_at_10_per_μm_eV": 3.76, "direct_absorption_at_589_nm_per_μm": 0, "efficiency_of_an_ideal_solar_cell_0.5_μm_thick_by_direct_absorption_percent": 19.8}, "ground_state": {"method": "r²SCAN", "program": "dft", "energy_above_hull_meV_per_atom": 63, "magnetic_order": "none"}, "notes_on_the_results": {"notes": ["Every transition is moved up by 0.65 eV, which makes the least direct gap 2.11 eV, as in HSE06. That is also its band gap.", "The transition across r²SCAN's least direct gap, at L, is weak: its Kane energy 2|p|²/m is 0.28 eV, as a mean over polarisations (0.29 across c and 0.26 along c). The first transition at that point whose mean Kane energy is 1 eV or more lies 2.27 eV higher.", "Up to 9 eV, the mean ε₂, smoothed by 0.1 eV, has peaks of 1.5 at 2.6 eV, 5.7 at 5.0 eV, 8.4 at 6.8 eV and 8.6 at 7.5 eV.", "The mean index rises by 0.0755 from 656 to 486 nm, for an Abbe number of 22.7, which doesn't count, since the crystal absorbs at or near those wavelengths.", "Sunlight (AM1.5G) offers 12.4 mA/cm² above the band gap of 2.11 eV, of which a film 500 nm thick on a mirror, with no reflection at its front, absorbs 11.9. With only the radiative loss of a perfect absorber with that gap, a film's efficiency would be 19.8%.", "If p, d or f levels of Tl, Bi and Pa form a band edge, spin–orbit coupling mixes them, which can brighten a weak or forbidden transition, though not one that parity forbids. r²SCAN misplaces the f levels of Pa, so the transitions from or to them are unreliable."]}, "run_times": {"this_property": ["HSE06 single point with band energies (15 atoms, 100 k-points, bands at 4 k-points): 3.6 min on 16 vCPUs (Intel Xeon).", "r²SCAN single point with independent-particle optics (15 atoms, 100 k-points, 141 bands, k·p interpolation between the k-points): 81 s on 4 vCPUs (Intel Xeon).", "r²SCAN single point with independent-particle optics (15 atoms, 100 k-points, 1 k-point for the optics, 45 empty bands): 23 s on 4 vCPUs (Intel Xeon).", "Together these used 65 vCPU-minutes."]}}